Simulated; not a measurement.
{"formula": "Y2Rh3Sn5", "space_group": "Cmc2_1", "property": "Mössbauer parameters", "of": {"nucleus": "119Sn"}, "method": {"name": "r²SCAN", "program": "dft", "known_error": "In our tests its isomer shifts missed 27 measured ones by 0.12 mm/s on average, and its splittings were typically a quarter off, and too large for tin(II)."}, "notes": ["The parameters are for atoms at rest. Velocities are for the γ ray of 23.87 keV. The splitting has the sign of eQVzz, for the excited level's tabulated quadrupole moment Q of −132 mb (Stone, IAEA, INDC(NDS)-0833, 2021). A site's number counts its element's sites in the structure's order.", "The isomer shift is against CaSnO₃ or SnO₂, from the density at the nucleus by a straight line that is fitted to the measured shifts of 27 sites. How well it ranks similar crystals hasn't been tested.", "Spin–orbit coupling is left out, which can move the gradients at and beside Sn. In our tests it moved some heavy elements' by next to nothing, and Bi's in Bi₂Se₃ by over half.", "Where the asymmetry is near 1, the signs and Vzz's axis say little."], "values": {"sites": {"Sn1": {"isomer_shift_mm_per_s": 1.86, "quadrupole_splitting_mm_per_s": -1.77, "Vzz_1e21_V_per_m2": 21.3, "asymmetry": 0.06, "Vzz_axis": "at 84° to its shortest bond (to Rh)"}, "Sn2": {"isomer_shift_mm_per_s": 1.72, "quadrupole_splitting_mm_per_s": -0.61, "Vzz_1e21_V_per_m2": 7.3, "asymmetry": 0.2, "Vzz_axis": "towards a neighbouring Rh"}, "Sn3": {"isomer_shift_mm_per_s": 1.87, "quadrupole_splitting_mm_per_s": -1.04, "Vzz_1e21_V_per_m2": 12.3, "asymmetry": 0.33, "Vzz_axis": "at 88° to its shortest bond (to Rh)"}, "Sn4": {"isomer_shift_mm_per_s": 1.86, "quadrupole_splitting_mm_per_s": 1.0, "Vzz_1e21_V_per_m2": -10.7, "asymmetry": 0.93, "Vzz_axis": "at 23° to its shortest bond (to Rh)"}, "Sn5": {"isomer_shift_mm_per_s": 1.62, "quadrupole_splitting_mm_per_s": -0.51, "Vzz_1e21_V_per_m2": 6.13, "asymmetry": 0.2, "Vzz_axis": "along c (towards a neighbouring Rh)"}}, "mean_isomer_shift_mm_per_s": 1.79}, "structure": {"cell": {"a": 4.409, "b": 26.391, "c": 7.224}, "sites": [["Y", "4a", 0, 0.0244, 0], ["Y", "4a", 0, 0.3281, 0.0193], ["Rh", "4a", 0, 0.1063, 0.7446], ["Rh", "4a", 0, 0.2776, 0.5276], ["Rh", "4a", 0, 0.4494, 0.7784], ["Sn", "4a", 0, 0.0963, 0.3747], ["Sn", "4a", 0, 0.2051, 0.8131], ["Sn", "4a", 0, 0.2103, 0.2403], ["Sn", "4a", 0, 0.3801, 0.4928], ["Sn", "4a", 0, 0.4526, 0.1617]], "relaxed_in": "r²SCAN", "starting_structure": "a measured one from the Crystallography Open Database"}, "ground_state": {"method": "r²SCAN", "program": "dft", "energy_above_hull_meV_per_atom": 0, "magnetic_order": "none"}, "notes_on_the_results": {"notes": ["By Löwdin's projections, Sn1's valence shell holds 1.37 s and 2.75 p electrons, of which the p orbital along the axis of Vzz holds 0.77 electrons, and the two across it 0.99 each on average; Sn3's valence shell holds 1.37 s and 2.70 p electrons, of which the p orbital along the axis of Vzz holds 0.81 electrons, and the two across it 0.94 each on average; Sn4's valence shell holds 1.41 s and 2.62 p electrons, of which the p orbital along the axis of Vzz holds 0.94 electrons, and the two across it 0.84 each on average. These counts move charge from anions to cations, so they compare only between sites with like neighbours, and to about 0.03 electron. In our tests such counts followed large changes of a gradient, but not always those of about 10%. In a few test crystals an s electron was worth about +3.6 mm/s of shift, and a p electron −0.4."]}, "run_times": {"this_property": ["r²SCAN single point with electric field gradients, 2 runs (20 atoms): 45 s (288 k-points) and 48 s (450 k-points) on 16 vCPUs (AMD EPYC).", "r²SCAN single point (20 atoms, 288 k-points): 34 s on 16 vCPUs (AMD EPYC).", "Together these used 34 vCPU-minutes."]}}